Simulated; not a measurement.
{"subject": "Diffusion of one Ir adatom at an A step (with a square microfacet) of Al(111)", "series": ["Adatoms at an A step (with a square microfacet) of Al(111), in which the adatom changes", "Ir adatoms at an A step (with a square microfacet) of metals' close-packed faces, in which the substrate's metal changes"], "substrate": "The cell has Al₈₀ and one adatom, in 11.28 × 11.63 Å at 90°, and is 24.7 Å high. It was cut from the fcc crystal (a = 3.990 Å in r²SCAN+rVV10), with close-packed rows along x, and its lowest 40 atoms are held. The slab is the vicinal (3 2 2) face, whose straight steps have no kinks and lie only four or five rows apart. The clean slab was relaxed in each semilocal method, also from one random shake, which found nothing lower by over 0.02 eV. No other reconstruction was tried, whatever the real face does.", "method": {"r²SCAN+rVV10": "Plane-wave PAW in the DFT code, with a cutoff of 570 eV (the middle of a smooth one), 3 × 3 k-points centred on Γ, Gaussian smearing of 0.15 eV extrapolated to zero, and a dipole correction. Sites and saddles were run without spin, unless a test of each found a lower magnetic state. Each site and saddle is converged to 0.03 eV/Å on DFT's own forces, and each saddle's DFT curvature along its path is negative or nearly zero, unless a doubt says otherwise. Forces had an SCF tolerance of 1e-6 eV an atom, which is looser than the default. Each energy had the default, and the program's search for lower electronic states.", "PBEsol": "Converged in the same way at its own lattice constant (+0.6%), with a cutoff of 420 eV. Its points began at r²SCAN+rVV10's, and it had no search of its own for other sites or paths.", "RPBE": "Converged in the same way at its own lattice constant (+1.9%), with a cutoff of 420 eV. Its points began at r²SCAN+rVV10's, and it had no search of its own for other sites or paths.", "search": "The learned potential PET-MAD-S v1.6.0, corrected to this case's 43 r²SCAN+rVV10 points, proposed the structures. From 19 unlike places it found 8 sites and traced 6 paths between sites. Exchange with the surface's atoms isn't covered. Every energy here is DFT's, but which sites a saddle joins, and the stability of each point in other directions, rest on that corrected potential.", "left_out": "The energies have no zero-point or thermal part, and no spin–orbit coupling. The cell is neutral, and the surface has no defects but those named."}, "known_errors": ["Against 5 measured barriers along steps, r²SCAN+rVV10's median error is 35% (0.27 eV), and against 10 measured Ehrlich–Schwoebel barriers it is 0.15 eV (120% of their mean size), with 0.68 eV the worst. PBEsol's are 39% and 136%, and RPBE's 30% and 98%. Always guessing the median measured value would err by 18% and 0.05 eV (44%), so both miss our marks. It was noticed afterwards that one measured descent probably counts from a trap at the step's brink. Counted so, r²SCAN+rVV10's median error falls to 0.10 eV (85%), which still misses. Real steps have kinks, at which descent can be easier. On flat faces, mostly of metals, r²SCAN+rVV10's barriers have a median error of 26% against 87 measurements, which misses our mark of 20%.", "Against 26 measured adsorption energies of metal atoms, nearly all on metals, r²SCAN+rVV10's median error is 26% (0.53 eV; always guessing the measured median gives 15%), and it binds too strongly in 21. That misses our mark of 10%.", "A harder search from other starts, begun on another potential, was made for 7 random cases of this sort (1 slower one had not ended, and may do worse). It changed none of 27 barriers by over 0.03 eV, and 1 more had a value in only one of the searches. Rearranged structures are only met by chance, and it met one over 0.1 eV below the usual search's lowest in none of those cases.", "In 4 random cases at steps, one more layer with a finer k-mesh and more vacuum changed barriers by a mean of 0.02 eV (4% of their mean size) and at most 0.05 eV, and adsorption energies by a mean of 0.01 eV (1% or less of their mean size) and at most 0.01 eV. It changed one case's Ehrlich–Schwoebel barriers by more, from +0.09 to -0.06 eV by a hop, and from -0.07 to -0.16 by exchange. Wider terraces weren't tried. "], "meanings": "An adsorption energy is from the clean slab and the free atom, and is negative where the atom binds. The terrace's hop runs along the step, between the first and second rows behind the edge's own. A barrier for descending counts from the lowest site at the brink, or from the terrace's if the brink has none. An Ehrlich–Schwoebel barrier is the descent's saddle less that of the terrace's hop. In an exchange the adatom takes the place of an atom of the edge, and pushes it out to the step's foot. Exchange on the terrace and along the foot isn't covered, though on some (100) faces it is the terrace's easier move.", "doubts": ["Some of these results are doubtful; see the notes after them."], "energies_eV": {"barrier for hopping on the terrace": {"r²SCAN+rVV10": 0.23, "PBEsol": 0.285, "RPBE": 0.216}, "barrier for hopping along the step's foot": {"r²SCAN+rVV10": 0.959, "PBEsol": 0.885, "RPBE": 0.816}, "energy at the step's foot, from the terrace": {"r²SCAN+rVV10": -1.615, "PBEsol": -1.603, "RPBE": -1.354}, "adsorption energy at the step's foot": {"r²SCAN+rVV10": -8.378, "PBEsol": -9.177, "RPBE": -7.585}, "adsorption energy in the rearranged structure": {"r²SCAN+rVV10": -9.244}}, "not_found": ["r²SCAN+rVV10 has no barrier for descending by a hop, as the paths that were tried lead down into a rearranged structure."], "agreement_between_methods": ["The barrier for hopping along the step's foot spans 0.143 eV among these 3 methods, or 16% of their mean size.", "The adsorption energy at the step's foot spans 1.592 eV among these 3 methods, or 19% of their mean size.", "They agree on the sign of each energy that more than one of them gives."], "sites_and_saddles_in_r²SCAN+rVV10": {"terrace site": {"nearest_neighbours_A": "1 Al at 2.30, 1 Al at 2.31, 1 Al at 2.49, 1 Al at 2.50", "distance_beyond_the_edge's_row_A": -3.53, "height_over_the_edge's_row_A": 1.41, "most_displaced_atom_of_the_slab": "Al, by 0.42 Å", "adatom's_Hirshfeld_moment_muB": 0.0, "change_in_the_work_function_eV": 0.05, "atoms_around_the_adatom_A": "Ir 0.00 0.00 0.00; Al 0.86 1.21 -1.76; Al -0.95 -1.75 -1.16; Al 1.90 -1.31 -0.95; Al -1.94 0.90 -1.30; Al 0.67 -1.09 -3.59; Al 0.64 -3.92 -0.68; Al -0.71 3.38 -2.15; Al 3.62 1.02 -1.66; Al -3.65 -1.50 -1.17"}, "saddle on the terrace": {"energy_over_the_terrace_site_eV": 0.23, "nearest_neighbours_A": "1 Al at 2.31, 1 Al at 2.32, 1 Al at 2.33", "distance_beyond_the_edge's_row_A": -3.97, "height_over_the_edge's_row_A": 1.58, "most_displaced_atom_of_the_slab": "Al, by 0.17 Å", "adatom's_Hirshfeld_moment_muB": 0.0, "change_in_the_work_function_eV": 0.0, "adatom's_rough_share_of_the_motion_along_the_path": 0.38, "atoms_around_the_adatom_A": "Ir 0.00 0.00 0.00; Al 1.45 0.59 -1.69; Al -0.11 -2.00 -1.17; Al -1.58 0.57 -1.61; Al 2.73 -1.88 -1.23; Al -0.08 2.89 -2.20; Al -2.94 -1.91 -1.26; Al 1.33 -1.55 -3.66"}, "site at the step's foot": {"energy_over_the_terrace_site_eV": -1.615, "nearest_neighbours_A": "2 Al at 2.35, 2 Al at 2.44, 2 Al at 2.59", "distance_beyond_the_edge's_row_A": 1.58, "height_over_the_edge's_row_A": -0.77, "most_displaced_atom_of_the_slab": "Al, by 0.50 Å", "adatom's_Hirshfeld_moment_muB": 0.0, "change_in_the_work_function_eV": 0.07, "atoms_around_the_adatom_A": "Ir 0.00 0.00 0.00; Al 1.71 -0.48 -1.54; Al -1.72 -0.48 -1.54; Al -1.56 1.79 0.58; Al 1.56 1.79 0.58; Al 0.00 1.83 -1.83; Al 0.00 -2.53 -0.59; Al 0.00 -0.09 -3.94; Al 2.87 2.02 -2.00; Al -2.88 2.02 -2.00; Al 0.00 4.12 0.00; Al 2.88 -2.87 -0.99; Al -2.88 -2.87 -0.99"}, "saddle along the step's foot": {"energy_over_the_terrace_site_eV": -0.656, "nearest_neighbours_A": "1 Al at 2.27, 1 Al at 2.44, 1 Al at 2.46, 1 Al at 2.54, 1 Al at 2.65", "distance_beyond_the_edge's_row_A": 2.79, "height_over_the_edge's_row_A": -0.9, "most_displaced_atom_of_the_slab": "Al, by 0.69 Å", "adatom's_Hirshfeld_moment_muB": 0.0, "change_in_the_work_function_eV": 0.06, "adatom's_rough_share_of_the_motion_along_the_path": 0.22, "atoms_around_the_adatom_A": "Ir 0.00 0.00 0.00; Al 0.09 0.94 -2.06; Al -1.36 -1.84 -0.86; Al 1.48 -1.75 -0.88; Al 0.04 2.53 0.21; Al -2.42 0.65 -0.87; Al 2.71 0.69 -1.15; Al 0.06 -1.33 -3.58; Al -1.42 3.19 -2.13; Al -2.88 2.95 0.41; Al 1.52 3.21 -2.14; Al 2.94 2.90 0.39"}, "rearranged structure": {"energy_over_the_terrace_site_eV": -2.481, "nearest_neighbours_A": "2 Al at 2.54, 1 Al at 2.58, 1 Al at 2.69, 1 Al at 2.70, 1 Al at 2.72, 1 Al at 2.73, 1 Al at 2.74, 1 Al at 2.75", "distance_beyond_the_edge's_row_A": -2.41, "height_over_the_edge's_row_A": -0.4, "most_displaced_atom_of_the_slab": "Al, by 2.68 Å, with its neighbours 2 Al at 2.69, 1 Al at 2.72, 1 Ir at 2.72, 1 Al at 2.77, 1 Al at 2.84, 1 Al at 2.86, 1 Al at 2.94 Å", "adatom's_Hirshfeld_moment_muB": 0.0, "change_in_the_work_function_eV": 0.01, "atoms_around_the_adatom_A": "Ir 0.00 0.00 0.00; Al -1.41 0.35 -2.08; Al 1.41 0.35 -2.09; Al 0.00 -2.02 -1.60; Al 1.35 2.33 -0.12; Al -1.37 2.32 -0.10; Al -1.31 -2.24 0.82; Al 1.38 -2.21 0.81; Al -2.72 0.00 0.35; Al 2.72 0.04 0.34; Al -0.01 2.79 -2.57; Al 2.85 -2.06 -1.60; Al -2.85 -2.07 -1.58"}}, "clean_surface": {"work_function_eV": {"r²SCAN+rVV10": 4.23, "PBEsol": 4.17, "RPBE": 4.04}}, "free_atom": {"moment_muB": {"r²SCAN+rVV10": 3.0, "PBEsol": 3.0, "RPBE": 3.0}}, "notes_on_the_results": {"doubts": ["The search met a structure in which the atom has gone beneath the surface, or displaced or reacted with its atoms, and which is 0.87 eV lower in r²SCAN+rVV10. So any barriers are those of a metastable adatom, and the barrier to that structure, which wasn't calculated, may be lower.", "In r²SCAN+rVV10 a path between sites leads down into a rearranged structure, on the corrected potential. It wasn't counted as a hop, so the atom may well sink or react before it hops, and no rates are given."]}, "run_times": ["r²SCAN+rVV10 relaxation of a bulk metal in the DFT code (1 atoms): 7 s on 8 vCPUs (AMD EPYC).", "r²SCAN+rVV10 relaxation of a clean slab (80 atoms): 116 s on 16 vCPUs (AMD EPYC).", "search for sites and paths on the learned potential PET-MAD-S v1.6.0 (81 atoms): 659 s on 8 vCPUs (Intel Xeon).", "r²SCAN+rVV10 single points that steer the search in the DFT code, 9 runs (81 atoms): 61 to 489 s each on 16 vCPUs (AMD EPYC, Intel Xeon).", "search for sites and paths on the learned potential PET-MAD-S v1.6.0, corrected to the DFT points so far, 5 runs (81 atoms): 351 to 2,003 s each on 8 vCPUs (AMD EPYC, Intel Xeon).", "r²SCAN+rVV10 points that settle a minimum, and its search for lower states, in the DFT code, 6 runs (81 atoms): 230 to 697 s each on 16 vCPUs (AMD EPYC, Intel Xeon).", "r²SCAN+rVV10 points that settle a saddle, and its search for lower states, in the DFT code, 4 runs (81 atoms): 294 to 1,275 s each on 16 vCPUs (AMD EPYC, Intel Xeon).", "r²SCAN+rVV10 single point of a clean slab, with the search for lower states, in the DFT code (80 atoms): 732 s on 16 vCPUs (Intel Xeon).", "r²SCAN+rVV10 states of a free atom in the DFT code (1 atoms): 242 s on 8 vCPUs (AMD EPYC).", "PBEsol relaxation of a bulk metal in the DFT code (1 atoms): 5 s on 8 vCPUs (AMD EPYC).", "PBEsol relaxation of a clean slab, 2 runs (80 atoms): 12 to 68 s each on 16 vCPUs (AMD EPYC).", "PBEsol single point of a clean slab, with the search for lower states, in the DFT code (80 atoms): 74 s on 16 vCPUs (AMD EPYC).", "PBEsol states of a free atom in the DFT code (1 atoms): 30 s on 8 vCPUs (AMD EPYC).", "PBEsol points that settle a minimum, and its search for lower states, in the DFT code, 2 runs (81 atoms): 95 to 130 s each on 16 vCPUs (AMD EPYC, Intel Xeon).", "PBEsol points that settle a saddle, and its search for lower states, in the DFT code, 3 runs (81 atoms): 111 to 269 s each on 16 vCPUs (AMD EPYC, Intel Xeon).", "RPBE relaxation of a bulk metal in the DFT code (1 atoms): 6 s on 8 vCPUs (AMD EPYC).", "RPBE relaxation of a clean slab, 2 runs (80 atoms): 13 to 66 s each on 16 vCPUs (AMD EPYC).", "RPBE single point of a clean slab, with the search for lower states, in the DFT code (80 atoms): 107 s on 16 vCPUs (AMD EPYC).", "RPBE states of a free atom in the DFT code (1 atoms): 49 s on 8 vCPUs (AMD EPYC).", "RPBE points that settle a minimum, and its search for lower states, in the DFT code, 2 runs (81 atoms): 107 to 209 s each on 16 vCPUs (AMD EPYC, Intel Xeon).", "RPBE points that settle a saddle, and its search for lower states, in the DFT code, 3 runs (81 atoms): 119 to 136 s each on 16 vCPUs (AMD EPYC)."]}